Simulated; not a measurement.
{"formula": "Y3ZnGe3", "space_group": "C2/m", "property": "plasma frequency and Fermi velocity", "method": {"name": "r²SCAN", "program": "The DFT code and BoltzTraP2 26.3.1", "known_error": "In our tests on 28 metals, its plasma frequencies missed the measured ones by 13% in the median and were mostly too high, most of all in the magnets Fe and FeSn, at 1.7 and 2.6 times the measured."}, "notes": ["BoltzTraP2 interpolated the bands from 1710 irreducible k-points. The sums over the Fermi surface are at 300 K, without spin–orbit coupling. The plasma frequency is Drude's, unscreened. All electrons are taken to have one mean free path λ, which isn't calculated. Correlations that make electrons heavier are left out.", "These are the figures of the magnetic order that is given, and can change much with that order."], "caution": "The crystal's structure or ground state is in some doubt; see the notes after the results.", "values": {"plasma_frequency_eV": 2.31, "rms_fermi_velocity_1e5_m_per_s": 3.17, "resistivity_times_mean_free_path_1e-16_ohm_m2": 32.5, "lowest_plasma_frequency_eV": 1.64, "highest_plasma_frequency_eV": 2.94, "resistivity_times_mean_free_path_along_best_axis_1e-16_ohm_m2": 20.8, "resistivity_times_mean_free_path_along_worst_axis_1e-16_ohm_m2": 57.8, "spin_polarisation_of_current_percent": 0}, "structure": {"cell": {"a": 10.828, "b": 4.234, "c": 13.886, "beta": 109.21}, "sites": [["Y", "4i", 0.021, 0, 0.3786], ["Y", "4i", 0.1034, 0, 0.9223], ["Y", "4i", 0.2398, 0, 0.2259], ["Zn", "4i", 0.2712, 0, 0.6087], ["Ge", "4i", 0.3593, 0, 0.4513], ["Ge", "4i", 0.3804, 0, 0.9236], ["Ge", "4i", 0.4783, 0, 0.7724]], "relaxed_in": "r²SCAN", "starting_structure": "a calculated one from the Alexandria database"}, "ground_state": {"method": "r²SCAN", "program": "dft", "energy_above_hull_meV_per_atom": 52, "magnetic_order": "ferromagnetic"}, "notes_on_the_results": {"notes": ["The plasma frequency is 2.94 eV at 2° from the normal to the ab plane, 2.15 at 2° from a and 1.64 along b, with a root mean square of 2.31.", "The resistivity times λ is 20.8 × 10⁻¹⁶ Ω m² at 9° from the normal to the ab plane, 37.2 at 9° from a and 57.8 along b, with a harmonic mean of 32.5.", "The mean plasma frequency is 1.63 eV for the majority spin and 1.63 eV for the minority spin, which add in squares. In these sums the two spins have 0.21 and 0.22 states per eV and atom, with root-mean-square velocities of 3.20 and 3.13 × 10⁵ m/s. With one relaxation time, the current's spin polarisation is 0%.", "The remaining notes are on the crystal's structure and ground state.", "DFT often gives a metal weak moments that the real one lacks, so this one's may not be real."]}, "run_times": {"this_property": ["r²SCAN single point with band energies, 8 runs (14 atoms, 288 k-points, spin-polarised): from 51 s (bands at 82 k-points) to 2.6 min (bands at 855 k-points) on 16 vCPUs (AMD EPYC), summing to 12 min.", "BoltzTraP2, band interpolation and Boltzmann transport, 4 runs (14 atoms): from 3 s (12 bands, 82 irreducible k-points) to 15 s (14 bands, 1,710 irreducible k-points) on 4 vCPUs (Intel Xeon), summing to 26 s.", "Together these used 3.3 vCPU-hours."]}}